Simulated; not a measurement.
{"formula": "W2Mn5SiB2", "space_group": "P4/mbm", "property": "relaxed structure and formation energy", "method": {"name": "r²SCAN", "program": "dft", "known_error": "On magnetic metals in our tests, it missed measured formation enthalpies by 0.08 eV per atom and volumes by 2% on average. Its competing phases and elements may have used any of our builds. Put on one zero, their energies agreed within 0.13 meV per atom in nine of ten, but about one magnetic run in fifty ended in another state."}, "notes": ["A learned potential took the relaxation's first steps, and DFT finished it. No distortion of lower symmetry was looked for, except any that an order of spins or orbitals brings, so the crystal may be unstable against one.", "The values with spin–orbit coupling rest on a further run, with no atom moved and the spins started along c. All the others leave it out.", "The hull is built from a list of measured and predicted phases of these elements, in the same method. Most of those were relaxed by a learned potential and then loosely by DFT, which in a few left the potential's cell as it was.", "In our tests the cohesive energies of 22 transition metals missed by 0.4 eV per atom on average, and a compound carries its elements' errors in proportion.", "The states at the Fermi level are averaged over about 0.1 eV.", "A label such as Mn1 counts that element's sites, in the structure's order.", "Our list of phases has no other structure of this formula, so none was compared.", "r²SCAN can give a metal moments that are too large, or that the real one lacks, and can choose the wrong order."], "caution": "Some of these results are doubtful; see the notes after them.", "values": {"formation_energy_eV_per_atom": -0.181, "energy_above_hull_meV_per_atom": 148, "cohesive_energy_eV_per_atom": 5.09, "band_gap_eV": 0.0, "states_at_fermi_level_per_eV_per_atom": 0.5, "unenhanced_sommerfeld_coefficient_mJ_per_K2_per_mol_of_atoms": 1.18, "density_g_per_cm3": 10.83, "volume_Å3_per_atom": 10.61, "magnetic_order": "antiferromagnetic", "kind_of_order_is_decided_in_this_method": false, "net_moment_μB_per_formula_unit": 0.0, "formation_energy_with_spin_orbit_eV_per_atom": -0.176, "band_gap_with_spin_orbit_eV": 0.0, "states_at_fermi_level_with_spin_orbit_per_eV_per_atom": 0.51, "dimensions_of_bonding": 3, "is_polar": false, "nearest_neighbours_Å": {"Mn–B": 2.08, "W–B": 2.39, "Mn–Si": 2.4}, "neighbours": {"W": "3 B (1 at 2.39 and 2 at 2.60 Å), 10 Mn (2 at 2.58, 4 at 2.67 and 4 at 2.68 Å) and 2 W at 2.93 Å", "Mn1": "4 B at 2.09 Å, 6 Mn (4 at 2.49 and 2 at 2.93 Å) and 4 W at 2.58 Å", "Mn2": "2 B at 2.08 Å (90° apart), 2 Si at 2.40 Å, 6 Mn (1 at 2.49, 3 at 2.68 and 2 at 2.93 Å) and 4 W (2 at 2.67 and 2 at 2.68 Å)", "Si": "8 Mn at 2.40 Å [cube]", "B": "6 Mn (4 at 2.08 and 2 at 2.09 Å) and 3 W (1 at 2.39 and 2 at 2.60 Å)"}, "shortest_distances_of_other_pairs_Å": {"Si–Si": 2.93, "W–Si": 3.13}, "lowest_mixture_of_other_formulas": [{"formula": "W2MnB2", "space_group": "P4/mbm", "share_of_atoms": 0.5, "formation_energy_eV_per_atom": -0.431, "structure_is_from": "the Materials Project"}, {"formula": "Mn3Si", "space_group": "I4/mmm", "share_of_atoms": 0.4, "formation_energy_eV_per_atom": -0.283, "structure_is_from": "our own calculations"}, {"formula": "Mn", "share_of_atoms": 0.1}], "energy_above_that_mixture_meV_per_atom": 148}, "structure": {"cell": {"a": 8.506, "c": 2.933}, "sites": [["W", "4g", 0.1767, 0.6767, 0], ["Mn", "2c", 0, 0.5, 0.5], ["Mn", "8j", 0.0635, 0.2139, 0.5], ["Si", "2a", 0, 0, 0], ["B", "4g", 0.3757, 0.8757, 0]], "relaxed_in": "r²SCAN", "before_relaxation": {"source": "a calculated one from the Alexandria database", "space_group": "P4/mbm", "cell": {"a": 8.598, "c": 2.892}, "sites": [["W", "4g", 0.1763, 0.6763, 0], ["Mn", "2c", 0, 0.5, 0.5], ["Mn", "8j", 0.0654, 0.2123, 0.5], ["Si", "2a", 0, 0, 0], ["B", "4g", 0.376, 0.876, 0]]}}, "notes_on_the_results": {"notes": ["The formation energy is relative to bcc W, antiferromagnetic δ-Mn (lower in r²SCAN than its usual form), diamond Si and α-rhombohedral B.", "The magnetic order is undecided, since the lowest states are too close to rank with confidence."]}, "run_times": {"relaxation_and_ground_state": ["The learned potential PET-OMat, first guess at the structure, which DFT may not use (20 atoms): 10 s on 4 vCPUs (AMD EPYC).", "r²SCAN single point, 3 runs (20 atoms): from 12 s to 19 s (both of those: 40 k-points, spin-polarised) on 4 vCPUs, summing to 44 s.", "r²SCAN single point, 19 runs (spin-polarised): from 9 s (20 atoms, 224 k-points, light settings) to 49 s (40 atoms, 192 k-points) on 16 vCPUs (AMD EPYC), summing to 7.6 min.", "r²SCAN relaxation, 6 runs (spin-polarised): from 14 s (20 atoms, 162 k-points, 5 steps) to 45 s (40 atoms, 90 k-points, 6 steps) on 16 vCPUs (AMD EPYC), summing to 2.6 min.", "r²SCAN single point, 2 runs (20 atoms, spin-polarised, light settings): 2.9 min (256 k-points) and 4.0 min (224 k-points) on 16 vCPUs (AMD EPYC).", "r²SCAN single point with band energies (40 atoms, 192 k-points, bands at 77 k-points, spin-polarised): 54 s on 16 vCPUs (AMD EPYC).", "r²SCAN single point with density of states (40 atoms, 54 k-points, 432-point k-mesh for the density of states, spin-polarised): 45 s on 16 vCPUs (AMD EPYC).", "r²SCAN+SOC single point with density of states (40 atoms, 54 k-points, 432-point k-mesh for the density of states): 5.4 min on 16 vCPUs (Intel Xeon).", "Together these used 6.5 vCPU-hours."]}}